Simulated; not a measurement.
{"formula": "Mg4GaSn", "space_group": "C2/m", "property": "Mössbauer parameters", "of": {"nucleus": "119Sn"}, "method": {"name": "r²SCAN", "program": "dft", "known_error": "In our tests its isomer shifts missed 27 measured ones by 0.12 mm/s on average, and its splittings were typically a quarter off, and too large for tin(II)."}, "notes": ["The parameters are for atoms at rest. Velocities are for the γ ray of 23.87 keV. The splitting has the sign of eQVzz, for the excited level's tabulated quadrupole moment Q of −132 mb (Stone, IAEA, INDC(NDS)-0833, 2021).", "The isomer shift is against CaSnO₃ or SnO₂, from the density at the nucleus by a straight line that is fitted to the measured shifts of 27 sites. How well it ranks similar crystals hasn't been tested.", "Spin–orbit coupling is left out, which can move the gradients at and beside Sn. In our tests it moved some heavy elements' by next to nothing, and Bi's in Bi₂Se₃ by over half."], "values": {"sites": {"Sn": {"isomer_shift_mm_per_s": 2.23, "quadrupole_splitting_mm_per_s": 0.78, "Vzz_1e21_V_per_m2": -9.02, "asymmetry": 0.5, "Vzz_axis": "along b"}}}, "structure": {"cell": {"a": 9.871, "b": 4.299, "c": 6.428, "beta": 109.62}, "sites": [["Mg", "4i", 0.3349, 0, 0.1627], ["Mg", "4i", 0.3399, 0, 0.6793], ["Ga", "2a", 0, 0, 0], ["Sn", "2c", 0, 0, 0.5]], "relaxed_in": "r²SCAN", "starting_structure": "a calculated one from the Alexandria database"}, "ground_state": {"method": "r²SCAN", "program": "dft", "energy_above_hull_meV_per_atom": 129, "magnetic_order": "none"}, "notes_on_the_results": {"notes": ["At Sn, a coarser mesh of k-points changes the quadrupole splitting by 0.04 mm/s.", "By Löwdin's projections, Sn's valence shell holds 1.73 s and 3.80 p electrons, of which the p orbital along the axis of Vzz holds 1.41 electrons, and the two across it 1.20 each on average. These counts move charge from anions to cations, so they compare only between sites with like neighbours, and to about 0.03 electron. In our tests such counts followed large changes of a gradient, but not always those of about 10%. In a few test crystals an s electron was worth about +3.6 mm/s of shift, and a p electron −0.4."]}, "run_times": {"this_property": ["r²SCAN single point with electric field gradients, 2 runs (6 atoms): 16 s (1,470 k-points) and 44 s (3,159 k-points) on 16 vCPUs (Intel Xeon).", "r²SCAN single point (6 atoms, 784 k-points): 38 s on 4 vCPUs (Intel Xeon).", "Together these used 19 vCPU-minutes."]}}